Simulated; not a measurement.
{"formula": "LiYRuH6", "space_group": "F-43m", "property": "spin–orbit splittings at the band edges", "method": {"name": "r²SCAN with spin–orbit coupling", "program": "dft", "known_error": "In our tests on 11 semiconductors with no atom heavier than tellurium, r²SCAN's split-off energies were typically 5% under the measured ones (in Carrier and Wei, arXiv:cond-mat/0403409), while its gaps are usually too narrow, and its spin splittings have had only one test against measurement (Sakano et al., arXiv:1205.3005)."}, "notes": ["The bands, and so the gap, were made self-consistent with spin–orbit coupling, with no atom moved.", "Coordinates of k are in the reciprocal axes of the conventional cell.", "The remaining notes are on the crystal's structure and ground state.", "The gap in r²SCAN is typically 20 to 30% too narrow, by our tests."], "values": {"r²SCAN_gap_without_the_coupling_eV": 3.02, "r²SCAN_gap_with_the_coupling_eV": 2.96, "valence_top_at": "near k = (0.67, 0.67, 0)", "conduction_bottom_at": "X", "valence_split_off_energy_eV": 0.15, "valence_spin_splitting_meV": 70, "conduction_spin_splitting_meV": 0, "conduction_spin_splitting_coefficient_α_eV_Å": 0.06}, "structure": {"cell": {"a": 6.844}, "sites": [["Li", "4a", 0, 0, 0], ["Y", "4b", 0.5, 0.5, 0.5], ["Ru", "4c", 0.25, 0.25, 0.25], ["H", "24g", 0.0032, 0.25, 0.25]], "relaxed_in": "r²SCAN", "starting_structure": "a calculated one, made by putting other elements into a structure from the Materials Project or the Crystallography Open Database and relaxing it with the learned potential PET-OMat"}, "ground_state": {"method": "r²SCAN", "program": "dft", "energy_above_hull_meV_per_atom": 0, "magnetic_order": "none"}, "notes_on_the_results": {"notes": ["Without the coupling, the valence edge at W has three levels within 165 meV. With it, the second pair of levels there lies 195 meV lower than the first, and the third 242 meV lower. That fits one threefold level which the crystal field has split, with a split-off energy of 154 meV, though the levels' orbitals weren't examined. The coupling has the reverse of its sign in p orbitals, so papers often give this energy a minus sign.", "Without the coupling, the conduction edge isn't a threefold level that lies clear of the other bands, so it gets no split-off energy.", "Spins at the valence edge: the band's two branches lie 70 meV apart. The edge is a valley away from the k-points at which time reversal makes them meet, so it has no linear coefficient.", "Spins at the conduction edge: the band's two branches lie within 1 meV of each other. Near X they part by 2αk, with a linear coefficient α of 0.06 eV Å across [1 0 0] and next to nothing along it. The spins turn the opposite way to k as k goes round the point, in Dresselhaus's pattern. Their component along any one axis makes up at most 50% of their squared length, with each direction of k weighted by its splitting squared. The points that are equivalent to it, or nearly, have other axes, and over them all the share is 33%. Rashba's pattern makes up 0% of the spins' squared length, with the same weights."]}, "run_times": {"this_property": ["r²SCAN+SOC single point with band energies (9 atoms, 5×5×5 k-mesh, with a search for the band edges over many further k-points): 4 s on 16 vCPUs (Intel Xeon)."]}}